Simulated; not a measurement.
{"formula": "Ti2Ni2Sn", "space_group": "P4_2/mnm", "property": "relaxed structure and formation energy", "method": {"name": "r²SCAN", "program": "dft", "known_error": "On alloys and other crystals with few anions or none in our tests, it missed measured formation enthalpies by 0.05 eV per atom and volumes by 1.5% on average. Its competing phases and elements may have used one too. Put on one zero, their energies agreed within 0.13 meV per atom in nine of ten, but about one magnetic run in fifty ended in another state."}, "notes": ["A learned potential took the relaxation's first steps, and DFT finished it. No distortion of lower symmetry was looked for, except any that an order of spins or orbitals brings, so the crystal may be unstable against one.", "The values with spin–orbit coupling rest on a further run, with no atom moved. All the others leave it out.", "The hull is built from a list of measured and predicted phases of these elements, in the same method. Most of those were relaxed by a learned potential and then loosely by DFT, which in a few left the potential's cell as it was.", "In our tests the cohesive energies of 22 transition metals missed by 0.4 eV per atom on average, and a compound carries its elements' errors in proportion.", "The states at the Fermi level are averaged over about 0.1 eV.", "A label such as Ti1 counts that element's sites, in the structure's order.", "The formation energy is relative to ω-Ti (lower in r²SCAN than its usual form), ferromagnetic fcc Ni and grey Sn.", "r²SCAN puts grey tin, the reference for Sn, about 0.1 eV per atom too far below white tin, the metal (against the real difference in Mehl et al., arXiv:2010.07168). So a metal's formation energy can be about 0.1 eV too high for each Sn atom, as our fit to measured intermetallics also finds, with a wide scatter. That changes its energy above the hull only where elemental Sn is a competing phase."], "caution": "Some of these results are doubtful; see the notes after them.", "structure": {"cell": {"a": 6.767, "c": 6.413}, "sites": [["Ti", "4f", 0.1453, 0.1453, 0], ["Ti", "4g", 0.3168, 0.6832, 0], ["Ni", "8j", 0.3722, 0.3722, 0.2056], ["Sn", "4d", 0, 0.5, 0.25]], "relaxed_in": "r²SCAN", "before_relaxation": {"source": "a calculated one from the Materials Cloud three-dimensional crystals database, as copied in the data set Massive Atomic Diversity", "space_group": "P4_2/mnm", "cell": {"a": 6.735, "c": 6.361}, "sites": [["Ti", "4f", 0.1447, 0.1447, 0], ["Ti", "4g", 0.3159, 0.6841, 0], ["Ni", "8j", 0.3723, 0.3723, 0.2056], ["Sn", "4d", 0, 0.5, 0.25]]}}, "values": {"formation_energy_eV_per_atom": -0.496, "energy_above_hull_meV_per_atom": 13, "cohesive_energy_eV_per_atom": 4.88, "band_gap_eV": 0.0, "states_at_fermi_level_per_eV_per_atom": 0.46, "unenhanced_sommerfeld_coefficient_mJ_per_K2_per_mol_of_atoms": 1.08, "density_g_per_cm3": 7.51, "volume_Å3_per_atom": 14.68, "magnetic_order": "none", "formation_energy_with_spin_orbit_eV_per_atom": -0.495, "band_gap_with_spin_orbit_eV": 0.0, "states_at_fermi_level_with_spin_orbit_per_eV_per_atom": 0.46, "dimensions_of_bonding": 3, "is_polar": false, "nearest_neighbours_Å": {"Ni–Ni": 2.45, "Ti–Ni": 2.51, "Ni–Sn": 2.68}, "neighbours": {"Ti1": "6 Ni (2 at 2.54 and 4 at 2.64 Å), 5 Ti (1 at 2.78, 2 at 3.23 and 2 at 3.34 Å) and 4 Sn at 3.05 Å", "Ti2": "6 Ni (4 at 2.51 and 2 at 2.61 Å), 4 Sn at 2.95 Å and 4 Ti (2 at 3.23 and 2 at 3.34 Å)", "Ni": "2 Ni at 2.45 and 2.64 Å, 6 Ti at 2.51 to 2.64 Å and 2 Sn at 2.68 Å", "Sn": "4 Ni at 2.68 Å, 8 Ti (4 at 2.95 and 4 at 3.05 Å) and 2 Sn at 3.21 Å"}, "lowest_mixture_of_other_formulas": [{"formula": "TiNiSn", "space_group": "F-43m", "share_of_atoms": 0.6, "formation_energy_eV_per_atom": -0.581, "structure_is_from": "the Materials Project"}, {"formula": "TiNi", "space_group": "Cmcm", "share_of_atoms": 0.4, "formation_energy_eV_per_atom": -0.4, "structure_is_from": "the Materials Project"}], "energy_above_that_mixture_meV_per_atom": 13}, "notes_on_the_results": {"notes": ["Learned potentials relaxed some other structures of this formula and put them higher, and DFT didn't calculate them, so one may still be lower. The nearest is in space group P4/mbm, and is estimated to lie about 25 meV per atom higher.", "The relaxed crystal is itself among the listed phases, one built by analogy.", "No lower state came from starting with parallel or opposed spins."]}, "run_times": {"relaxation_and_ground_state": ["r²SCAN single point, 6 runs (20 atoms): from 17 s (108 k-points, light settings) to 36 s (36 k-points, spin-polarised) on 4 vCPUs (AMD EPYC), summing to 2.6 min.", "r²SCAN single point, 6 runs: from 12 s (20 atoms, 288 k-points) to 44 s (40 atoms, 4×4×4 k-mesh, spin-polarised, light settings) on 16 vCPUs (AMD EPYC), summing to 2.6 min.", "r²SCAN relaxation (20 atoms, 128 k-points, 5 steps): 14 s on 16 vCPUs (AMD EPYC).", "r²SCAN single point with band energies (20 atoms, 150 k-points, bands at 98 k-points): 22 s on 16 vCPUs (AMD EPYC).", "r²SCAN single point with density of states (20 atoms, 5×5×5 k-mesh, 10×10×10 k-mesh for the density of states): 49 s on 16 vCPUs (Intel Xeon).", "r²SCAN+SOC single point with density of states (20 atoms, 5×5×5 k-mesh, 10×10×10 k-mesh for the density of states): 97 s on 16 vCPUs (AMD EPYC).", "Together these used 1.7 vCPU-hours."]}}